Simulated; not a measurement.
{"formula": "BaIn2As2", "space_group": "P2/m", "property": "lattice thermal conductivity", "of": {"temperature_K": 300}, "method": {"name": "the phonons' Boltzmann equation with three-phonon, four-phonon and isotope scattering, and wave-like tunnelling between branches, on forces from r²SCAN+rVV10", "program": "The DFT code, phono3py 4.13 and FourPhonon 1.3, with our own scripts for the force constants", "known_error": "In our test of r²SCAN near 300 K on 44 crystals that are bonded in three dimensions, it lay typically 13% above single crystals' measured values and 50% above polycrystals', and one in ten was off by a factor of 2."}, "notes": ["The crystal is taken as perfectly ordered, and any mixing of its elements on one kind of site, as in a solid solution, would usually lower the conductivity, and greatly if their masses differ widely.", "The conductivity is a mean over directions, for the perfect lattice as it is at 0 K, whether or not that survives to this temperature.", "The force constants were fitted to the forces in 70 randomly displaced supercells, with Born charges found by perturbation theory with r²SCAN.", "The strongest bonds set the cubic forces' share, which says little of a loosely held atom.", "The carriers' medians are weighted by the heat that each mode carries, and that of the free path needn't be the product of the other two. These medians follow whichever modes still carry the heat, so more scattering can raise them.", "Branches are counted from the lowest at each wavevector.", "The phonons' mesh has 325 wavevectors, and a listed mode's share of the heat is that of all its equivalent wavevectors together. The modes nearest Γ also stand for the longer waves that the mesh misses, so their shares, and those of the lowest frequencies, depend on the mesh.", "Tunnelling between branches is in the conductivity, and is left out of the shares of the heat and of the medians.", "An element's sites are numbered in the order in which the structure lists them.", "Wavevectors q are in the reciprocal axes of the conventional cell."], "caution": "The crystal's structure or ground state is in some doubt; see the notes after the results.", "values": {"conductivity_W_per_m_K": 2.8, "conductivity_by_axis_W_per_m_K": {"a": 2.4, "b": 3.5, "c": 2.3}, "principal_conductivities_W_per_m_K": [2.1, 2.7, 3.5], "isotopically_pure_conductivity_W_per_m_K": 2.8, "conductivity_in_100_nm_grains_W_per_m_K": 1.8, "conductivity_by_axis_within_one_100_nm_grain_W_per_m_K": {"a": 1.6, "b": 2.4, "c": 1.4}, "frequency_below_which_heat_is_carried_in_100_nm_grains_cm-1": {"50%": 49, "90%": 96}, "percent_of_heat_by_the_lowest_three_branches_in_100_nm_grains": 40, "lattice_thermal_diffusivity_mm2_per_s": 2.0, "isochoric_heat_capacity_MJ_per_m3_K": 1.36, "heat_carriers": {"median_free_path_nm": 37, "median_speed_km_per_s": 1.8, "median_lifetime_ps": 21, "percent_of_heat_capacity_that_carries_half_the_heat": 1.2}, "frequency_below_which_heat_is_carried_cm-1": {"50%": 36, "90%": 83}, "percent_of_heat_by_frequency_cm-1": {"0 to 20": 19, "20 to 40": 35, "40 to 60": 24, "60 to 80": 11, "80 to 100": 5, "100 to 120": 3, "over 120": 2}, "percent_of_heat_by_branch": {"1": 20, "2": 16, "3": 19, "4": 6, "5": 4, "6": 4, "7 to 60": 30}, "modes_that_carry_the_most_heat": [{"branch": 3, "at": "q = (0, 1/13, 0)", "equivalent_wavevectors": 2, "frequency_cm-1": 24, "speed_km_per_s": 4.0, "lifetime_ps": 71, "percent_of_heat": 3.5}, {"branch": 3, "at": "q = (0, 1/13, 1/5)", "equivalent_wavevectors": 4, "frequency_cm-1": 28, "speed_km_per_s": 3.5, "lifetime_ps": 44, "percent_of_heat": 2.7}, {"branch": 3, "at": "q = (1/5, 0, 0)", "equivalent_wavevectors": 2, "frequency_cm-1": 23, "speed_km_per_s": 3.4, "lifetime_ps": 62, "percent_of_heat": 2.5}, {"branch": 2, "at": "q = (0, 0, 1/5)", "equivalent_wavevectors": 2, "frequency_cm-1": 11, "speed_km_per_s": 2.0, "lifetime_ps": 220, "percent_of_heat": 2.3}, {"branch": 1, "at": "q = (1/5, 0, 0)", "equivalent_wavevectors": 2, "frequency_cm-1": 14, "speed_km_per_s": 2.1, "lifetime_ps": 130, "percent_of_heat": 2.0}, {"branch": 1, "at": "q = (0, 0, 1/5)", "equivalent_wavevectors": 2, "frequency_cm-1": 9, "speed_km_per_s": 1.9, "lifetime_ps": 230, "percent_of_heat": 2.0}, {"branch": 1, "at": "q = (0, 1/13, 0)", "equivalent_wavevectors": 2, "frequency_cm-1": 11, "speed_km_per_s": 1.9, "lifetime_ps": 170, "percent_of_heat": 1.8}, {"branch": 1, "at": "q = (1/5, 1/13, 0)", "equivalent_wavevectors": 4, "frequency_cm-1": 17, "speed_km_per_s": 1.8, "lifetime_ps": 100, "percent_of_heat": 1.8}], "heat_capacity_weighted_anharmonic_linewidth_percent_of_frequency": 1.2, "cubic_forces_at_classical_thermal_displacements_percent_of_harmonic": 20, "four_phonon_percent_of_heat_carrying_phonons_scattering": 7, "tunnelling_percent_of_conductivity": 5}, "structure": {"cell": {"a": 10.304, "b": 4.31, "c": 13.369, "beta": 95.61}, "sites": [["Ba", "1a", 0, 0, 0], ["Ba", "1g", 0.5, 0, 0.5], ["Ba", "2n", 0.1855, 0.5, 0.2859], ["In", "2m", 0.1157, 0, 0.569], ["In", "2m", 0.3936, 0, 0.0582], ["In", "2n", 0.2023, 0.5, 0.833], ["In", "2n", 0.4125, 0.5, 0.7231], ["As", "2m", 0.0558, 0, 0.7639], ["As", "2m", 0.4274, 0, 0.2611], ["As", "2n", 0.2333, 0.5, 0.0347], ["As", "2n", 0.2702, 0.5, 0.5376]], "relaxed_in": "r²SCAN+rVV10", "starting_structure": "a calculated one from the Open Quantum Materials Database"}, "ground_state": {"method": "r²SCAN+rVV10", "program": "dft", "energy_above_hull_meV_per_atom": 0, "magnetic_order": "none"}, "notes_on_the_results": {"notes": ["The direction of the lowest principal value lies 34° from c.", "The conductivity would be 7% higher without four-phonon scattering, and unchanged in the relaxation-time approximation.", "Our own correction for the longest sound waves, which phono3py's mesh samples poorly, gives 13% of the conductivity.", "The grains' walls are taken to scatter every phonon. The conductivity in grains includes 0.14 W/(m K) of tunnelling, which was calculated again with the walls' scattering added to the modes' widths. The values by axis within one grain include tunnelling.", "Tunnelling isn't calculated again for the mean values without four-phonon scattering and with one isotope of each element, but is held at 0.14 W/(m K).", "By the fitted force constants, the lowest optical mode at Γ is 35 cm⁻¹, moving the atoms mostly along a, with 46% of its kinetic energy on Ba (46% on Ba3), 32% on In (18% on In3 and 14% on In4) and 22% on As; and the lowest mode of the waves that double the cell, at q = (0, 0, 1/2), is 20 cm⁻¹, moving the atoms mostly along b, with 45% of its kinetic energy on In (20% on In2 and 16% on In3), 28% on As (13% on As3) and 27% on Ba (15% on Ba3 and 12% on Ba1). Under 40 cm⁻¹ the fit can be off by tens of cm⁻¹, and can hide a weak instability. A mode can be low because its atoms are heavy, so these shares needn't show which atom is held most loosely.", "A separate calculation of its harmonic spectrum, by frozen waves, found no imaginary mode at its own wavevectors.", "The remaining notes are on the crystal's structure and ground state.", "In r²SCAN+rVV10, a gap as narrow as this crystal's is often half the real one, or less."]}, "run_times": {"this_property": ["Drawing of randomly displaced supercells: 1 s on 4 vCPUs (AMD EPYC).", "r²SCAN+rVV10 single point, 74 runs: from 9 s (60 atoms, 4 k-points) to 2.1 min (100 atoms, 2×2×2 k-mesh) on 16 vCPUs, summing to 52 min.", "r²SCAN DFPT permittivity and Born charges with their ground state (20 atoms, 72 k-points, 120-point k-mesh for the density and further k-points of its own for the field's response): 9.1 min on 16 vCPUs (Intel Xeon).", "phono3py and FourPhonon, phonon Boltzmann transport with three-phonon scattering and randomly sampled four-phonon processes, after a fit of force constants to given forces (20 atoms, 325 three-phonon q-points): 5.5 min on 16 vCPUs (AMD EPYC).", "Together these used 18 vCPU-hours."]}}